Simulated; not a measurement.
{"formula": "MgHgS2", "space_group": "P3m1", "property": "point defect", "of": {"defect": "S vacancy", "site": ["S", "1a", 0, 0, 0.6309]}, "method": {"name": "HSE06 supercell at one k-point, with the atoms held where r²SCAN left them after a search in PBEsol, and corrected for its size", "program": "VASP 6.6.1, with our DFT code for the band gap and the permittivities, and pydefect 0.10.1 for the correction", "known_error": "Seven anion vacancies' levels were 0.5 eV from measured ones on average."}, "notes": ["Only the nearest neighbours are listed, so longer bonds may be left out."], "caution": "The crystal's structure or ground state is in some doubt; see the notes after the results.", "values": {"host_band_gap_eV": 1.73, "stable_charges": [2, 0], "transition_levels": [{"charges": "+2/0", "above_valence_band_eV": 1.06, "below_conduction_band_eV": 0.67}]}, "structure": {"cell": {"a": 4.108, "c": 6.66}, "sites": [["Mg", "1a", 0, 0, 0], ["Hg", "1b", "1/3", "2/3", 0.4892], ["S", "1a", 0, 0, 0.6309], ["S", "1b", "1/3", "2/3", 0.105]], "relaxed_in": "r²SCAN", "starting_structure": "a calculated one from the Open Quantum Materials Database"}, "ground_state": {"method": "r²SCAN", "program": "our DFT code", "energy_above_hull_meV_per_atom": 40, "magnetic_order": "none"}, "notes_on_the_results": {"notes": ["Charges from +2 to −2 were calculated, in a supercell of 48 atoms whose images lie 10.6 Å apart. There, at one mean-value k-point, away from Γ, VASP relaxed 14 defect structures with PBEsol, and then, with r²SCAN, the best at each charge that the defect held. A relaxation stops, often at its first step in the second functional, once it is predicted to gain under 4 meV more in the first or 8 meV in the second, and that gain is counted. One that runs out of steps may have up to 50 meV left. The size correction (after Kumagai and Oba) uses a static permittivity of 10.0 to 12.1 by axis. Of two sites it is on the one that is lowest at a charge of +2, by 1.31 eV in PBEsol. Its other charges were started only there, and on another site its levels may differ.", "VASP then ran HSE06 on four of the defect's structures and on the perfect cell, with the atoms held. Those are the states that were stable in r²SCAN or might become so, and the hybrid hasn't tested any other charge. The valence-band top is the perfect cell's highest level, moved by r²SCAN's step from its k-point to the true top, and the gap of 1.7 eV is HSE06's by our DFT code. These values leave out spin–orbit coupling, which narrows the ground state's gap by 0.03 eV.", "As the Fermi level rises through the gap, the defect's charge goes from +2 to 0. (+2/0) lies 1.06 eV above the valence-band top and 0.67 eV below the conduction-band bottom. It takes more than one electron at once (negative U), and there the charge +1 lies 0.60 eV higher by a hydrogen-like estimate. No negative state was found to be stable in the gap (though the crossing (0/−1) lies only 0.49 eV inside the conduction band).", "Counting from the valence-band top, the study from r²SCAN's energies, in the same gap, has (+2/0) at 0.84 eV.", "At a charge of +2, one Mg atom nearby moves 1.3 Å away from the site, and then has 4 S at 2.43 to 2.71 Å. At a charge of 0, one Mg atom nearby moves 1.3 Å away from the site, and then has 4 S at 2.44 to 2.60 Å.", "The remaining notes are on the crystal's structure and ground state.", "Another structure of this formula, one from Alexandria in space group Pna2_1, lies 5 meV per atom below the crystal.", "Without spin–orbit coupling, a narrow gap in r²SCAN of a compound of Sb, Te, Hg or Tl can be too wide as well as too narrow."]}, "run_times": {"this_property": ["Our DFT code, r²SCAN single point (4 atoms, 144 k-points): 5 s on 4 vCPUs (Intel Xeon).", "Our DFT code, HSE06 single point (4 atoms, 196 k-points): 22 s on 16 vCPUs (Intel Xeon).", "Our DFT code, r²SCAN single point with band energies (4 atoms, 240 k-points, bands at 4 k-points): 5 s on 4 vCPUs (Intel Xeon).", "Our DFT code, r²SCAN DFPT Γ-point phonons, permittivity and Born charges with their ground state (4 atoms, 288 k-points, 1,125-point k-mesh for the density and further k-points of its own for the field's response): 25 s on 16 vCPUs (AMD EPYC).", "pydefect, finite-size charge corrections, 19 runs: 2 to 4 s each on 4 vCPUs, summing to 50 s.", "Its runs, timed or not, include those on the perfect crystal, and the semilocal search for the defect's structures."]}}